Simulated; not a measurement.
{"series": "XPS shifts: perfect cells of amorphous In–Ga–Zn oxide (In:Ga:Zn = 3:1:1)", "what_changes": "the cell, or the atom", "about": "These values are gathered from the members' own records, and the series may have further members that aren't given here. A pair of members is compared in the methods that have both. The methods disagree on it if two put it in opposite orders, each by more than any stated margin, and it's otherwise too close to tell if one is within that margin. Signs are counted likewise. A percentage is null where the mean size is within the margin. Agreement between methods doesn't show that they're right.", "quantities": [{"quantity": "the binding energy of O 1s less In 3d's, less the same in crystalline In₂O₃, in eV", "methods_and_checks": ["Plane-wave PAW DFT in VASP 6.6.1, with the potentials In_d, Ga_d_GW, Zn, O and H, at 450 eV, in a periodic amorphous cell of about 72 metal atoms, made self-consistent at the one k-point (¼, ¼, ¼). Each run begins with a rough one in PBEsol, which in a charged cell gives a BRMIX warning, as it starts from neutral atoms. Every run is a single point at a structure that r²SCAN relaxed in our DFT code, in a cell that a learned potential had quenched. r²SCAN and LAK are meta-GGAs, and HSE06 is a screened hybrid. A shift is a core electron's binding energy, as XPS sees it, less its element's mean in the perfect cell. An initial-state shift has no hole, and is that of the depth of r²SCAN's 1s level, for the metals too. A shift with the hole comes from the cost in total energy of taking an electron from one atom's O 1s, In 3d, Ga 2p or Zn 2p shell and out of the cell, while the valence electrons relax, without spin, and the atoms and the other core electrons are held. That cost less the 1s level's depth is set against its mean over eight O, or two atoms of that metal, drawn at random from the perfect cell, and the difference is added to the initial-state shift. So a cell's drawn atoms of one element have the same mean shift in every method, and the methods' agreement on the metals is partly by construction. The crystals were relaxed in r²SCAN in VASP, and then run likewise. In, Ga and Zn count as bonded to O within 2.65, 2.35 and 2.5 Å, and to H within 2.45, 2.2 and 2.25, and H to O within 1.3. An initial-state shift can have the wrong sign beside a defect: in our first 450 or so defects, r²SCAN's hole added 0.4 to 1.0 eV at a hydroxyl, and took 0.3 to 1.0 eV from a metal with trapped electrons, 0.2 ± 0.1 from a hydride's metal and 0.1 ± 0.2 from an O beside a vacancy. Beside a charged defect that was alone, with no free carriers, the shifts would be roughly 0.2 eV higher for each positive charge and lower for each negative one, which can be 100% of them, and that isn't added. The few drawn atoms leave the zero of the shifts with a hole unsure by about 0.04 eV, or 8% of a shift of 0.5 eV. In five defects' cells, a cutoff of 600 eV or four k-points moved r²SCAN's shifts by at most 0.01 eV, or 2% of their mean size. Between gases, such shifts were within about 5% of those of PySCF with all electrons, though each metal had only two or three gases. No larger cell was tried, and no second code has repeated a film. Against hydroxyls' measured O 1s shifts in eight crystalline hydroxides and oxyhydroxides, r²SCAN's were 14% (0.16 eV) off on average, mostly too small, which passes our bar of 25%. LAK's and HSE06's were 12% off. In amorphous InGaZnO₄, ZnGa₂O₄ and ZnAl₂O₄, seven separations of O 1s from a metal's line, less the same in that metal's own oxide, were 92% (0.23 eV) off in r²SCAN, which misses that bar, though the sources themselves scatter by 0.1 to 0.3 eV. The shifts of metal–metal bonds in GaSe and InSe had the right sign and were 33% too small, but are too few for a test. No shift at a vacancy or a hydride was checked."], "members": [{"member": "cell 1", "r²SCAN": -0.04, "LAK": -0.03, "HSE06": -0.05}, {"member": "cell 2", "r²SCAN": -0.08, "LAK": -0.07, "HSE06": -0.11}, {"member": "cell 3", "r²SCAN": 0.03, "LAK": 0.02, "HSE06": 0.02}, {"member": "cell 4", "r²SCAN": 0.03, "LAK": 0.04, "HSE06": 0.0}, {"member": "cell 5", "r²SCAN": 0.05, "LAK": 0.05, "HSE06": 0.03}, {"member": "cell 6", "r²SCAN": -0.01, "LAK": -0.01, "HSE06": -0.02}, {"member": "cell 7", "r²SCAN": 0.02, "LAK": 0.02, "HSE06": 0.0}, {"member": "cell 8", "r²SCAN": -0.01, "LAK": -0.02, "HSE06": -0.06}], "agreement": {"margin": 0.05, "all methods": {"on_each_member's_sign": {"agree": 1, "disagree": 0, "too_close_to_tell": 7}, "on_each_pair's_order": {"agree": 7, "disagree": 0, "too_close_to_tell": 21}}, "LAK against r²SCAN": {"on_each_member's_sign": {"agree": 1, "disagree": 0, "too_close_to_tell": 7}, "on_each_pair's_order": {"agree": 9, "disagree": 0, "too_close_to_tell": 19}, "mean_difference": 0.00125, "mean_absolute_difference_as_percent_of_the_mean_size": null, "mean_absolute_difference_in_changes_between_members_as_percent_of_their_mean_size": 19.1}, "HSE06 against r²SCAN": {"on_each_member's_sign": {"agree": 1, "disagree": 0, "too_close_to_tell": 7}, "on_each_pair's_order": {"agree": 8, "disagree": 0, "too_close_to_tell": 20}, "mean_difference": -0.0225, "mean_absolute_difference_as_percent_of_the_mean_size": null, "mean_absolute_difference_in_changes_between_members_as_percent_of_their_mean_size": 31.2}}}, {"quantity": "the binding energy of O 1s less Ga 2p's, less the same in crystalline β-Ga₂O₃, in eV", "methods_and_checks": ["Plane-wave PAW DFT in VASP 6.6.1, with the potentials In_d, Ga_d_GW, Zn, O and H, at 450 eV, in a periodic amorphous cell of about 72 metal atoms, made self-consistent at the one k-point (¼, ¼, ¼). Each run begins with a rough one in PBEsol, which in a charged cell gives a BRMIX warning, as it starts from neutral atoms. Every run is a single point at a structure that r²SCAN relaxed in our DFT code, in a cell that a learned potential had quenched. r²SCAN and LAK are meta-GGAs, and HSE06 is a screened hybrid. A shift is a core electron's binding energy, as XPS sees it, less its element's mean in the perfect cell. An initial-state shift has no hole, and is that of the depth of r²SCAN's 1s level, for the metals too. A shift with the hole comes from the cost in total energy of taking an electron from one atom's O 1s, In 3d, Ga 2p or Zn 2p shell and out of the cell, while the valence electrons relax, without spin, and the atoms and the other core electrons are held. That cost less the 1s level's depth is set against its mean over eight O, or two atoms of that metal, drawn at random from the perfect cell, and the difference is added to the initial-state shift. So a cell's drawn atoms of one element have the same mean shift in every method, and the methods' agreement on the metals is partly by construction. The crystals were relaxed in r²SCAN in VASP, and then run likewise. In, Ga and Zn count as bonded to O within 2.65, 2.35 and 2.5 Å, and to H within 2.45, 2.2 and 2.25, and H to O within 1.3. An initial-state shift can have the wrong sign beside a defect: in our first 450 or so defects, r²SCAN's hole added 0.4 to 1.0 eV at a hydroxyl, and took 0.3 to 1.0 eV from a metal with trapped electrons, 0.2 ± 0.1 from a hydride's metal and 0.1 ± 0.2 from an O beside a vacancy. Beside a charged defect that was alone, with no free carriers, the shifts would be roughly 0.2 eV higher for each positive charge and lower for each negative one, which can be 100% of them, and that isn't added. The few drawn atoms leave the zero of the shifts with a hole unsure by about 0.04 eV, or 8% of a shift of 0.5 eV. In five defects' cells, a cutoff of 600 eV or four k-points moved r²SCAN's shifts by at most 0.01 eV, or 2% of their mean size. Between gases, such shifts were within about 5% of those of PySCF with all electrons, though each metal had only two or three gases. No larger cell was tried, and no second code has repeated a film. Against hydroxyls' measured O 1s shifts in eight crystalline hydroxides and oxyhydroxides, r²SCAN's were 14% (0.16 eV) off on average, mostly too small, which passes our bar of 25%. LAK's and HSE06's were 12% off. In amorphous InGaZnO₄, ZnGa₂O₄ and ZnAl₂O₄, seven separations of O 1s from a metal's line, less the same in that metal's own oxide, were 92% (0.23 eV) off in r²SCAN, which misses that bar, though the sources themselves scatter by 0.1 to 0.3 eV. The shifts of metal–metal bonds in GaSe and InSe had the right sign and were 33% too small, but are too few for a test. No shift at a vacancy or a hydride was checked."], "members": [{"member": "cell 1", "r²SCAN": -0.36, "LAK": -0.36, "HSE06": -0.34}, {"member": "cell 2", "r²SCAN": -0.43, "LAK": -0.43, "HSE06": -0.4}, {"member": "cell 3", "r²SCAN": -0.43, "LAK": -0.42, "HSE06": -0.41}, {"member": "cell 4", "r²SCAN": -0.46, "LAK": -0.43, "HSE06": -0.46}, {"member": "cell 5", "r²SCAN": -0.4, "LAK": -0.39, "HSE06": -0.4}, {"member": "cell 6", "r²SCAN": -0.42, "LAK": -0.38, "HSE06": -0.41}, {"member": "cell 7", "r²SCAN": -0.34, "LAK": -0.34, "HSE06": -0.32}, {"member": "cell 8", "r²SCAN": -0.43, "LAK": -0.42, "HSE06": -0.43}], "agreement": {"margin": 0.05, "all methods": {"on_each_member's_sign": {"agree": 8, "disagree": 0}, "on_each_pair's_order": {"agree": 8, "disagree": 0, "too_close_to_tell": 20}}, "LAK against r²SCAN": {"on_each_member's_sign": {"agree": 8, "disagree": 0}, "on_each_pair's_order": {"agree": 8, "disagree": 0, "too_close_to_tell": 20}, "mean_difference": 0.0125, "mean_absolute_difference_as_percent_of_the_mean_size": 3.1, "mean_absolute_difference_in_changes_between_members_as_percent_of_their_mean_size": null}, "HSE06 against r²SCAN": {"on_each_member's_sign": {"agree": 8, "disagree": 0}, "on_each_pair's_order": {"agree": 12, "disagree": 0, "too_close_to_tell": 16}, "mean_difference": 0.0125, "mean_absolute_difference_as_percent_of_the_mean_size": 3.1, "mean_absolute_difference_in_changes_between_members_as_percent_of_their_mean_size": null}}}, {"quantity": "the binding energy of O 1s less Zn 2p's, less the same in crystalline ZnO, in eV", "methods_and_checks": ["Plane-wave PAW DFT in VASP 6.6.1, with the potentials In_d, Ga_d_GW, Zn, O and H, at 450 eV, in a periodic amorphous cell of about 72 metal atoms, made self-consistent at the one k-point (¼, ¼, ¼). Each run begins with a rough one in PBEsol, which in a charged cell gives a BRMIX warning, as it starts from neutral atoms. Every run is a single point at a structure that r²SCAN relaxed in our DFT code, in a cell that a learned potential had quenched. r²SCAN and LAK are meta-GGAs, and HSE06 is a screened hybrid. A shift is a core electron's binding energy, as XPS sees it, less its element's mean in the perfect cell. An initial-state shift has no hole, and is that of the depth of r²SCAN's 1s level, for the metals too. A shift with the hole comes from the cost in total energy of taking an electron from one atom's O 1s, In 3d, Ga 2p or Zn 2p shell and out of the cell, while the valence electrons relax, without spin, and the atoms and the other core electrons are held. That cost less the 1s level's depth is set against its mean over eight O, or two atoms of that metal, drawn at random from the perfect cell, and the difference is added to the initial-state shift. So a cell's drawn atoms of one element have the same mean shift in every method, and the methods' agreement on the metals is partly by construction. The crystals were relaxed in r²SCAN in VASP, and then run likewise. In, Ga and Zn count as bonded to O within 2.65, 2.35 and 2.5 Å, and to H within 2.45, 2.2 and 2.25, and H to O within 1.3. An initial-state shift can have the wrong sign beside a defect: in our first 450 or so defects, r²SCAN's hole added 0.4 to 1.0 eV at a hydroxyl, and took 0.3 to 1.0 eV from a metal with trapped electrons, 0.2 ± 0.1 from a hydride's metal and 0.1 ± 0.2 from an O beside a vacancy. Beside a charged defect that was alone, with no free carriers, the shifts would be roughly 0.2 eV higher for each positive charge and lower for each negative one, which can be 100% of them, and that isn't added. The few drawn atoms leave the zero of the shifts with a hole unsure by about 0.04 eV, or 8% of a shift of 0.5 eV. In five defects' cells, a cutoff of 600 eV or four k-points moved r²SCAN's shifts by at most 0.01 eV, or 2% of their mean size. Between gases, such shifts were within about 5% of those of PySCF with all electrons, though each metal had only two or three gases. No larger cell was tried, and no second code has repeated a film. Against hydroxyls' measured O 1s shifts in eight crystalline hydroxides and oxyhydroxides, r²SCAN's were 14% (0.16 eV) off on average, mostly too small, which passes our bar of 25%. LAK's and HSE06's were 12% off. In amorphous InGaZnO₄, ZnGa₂O₄ and ZnAl₂O₄, seven separations of O 1s from a metal's line, less the same in that metal's own oxide, were 92% (0.23 eV) off in r²SCAN, which misses that bar, though the sources themselves scatter by 0.1 to 0.3 eV. The shifts of metal–metal bonds in GaSe and InSe had the right sign and were 33% too small, but are too few for a test. No shift at a vacancy or a hydride was checked."], "members": [{"member": "cell 1", "r²SCAN": -0.37, "LAK": -0.33, "HSE06": -0.31}, {"member": "cell 2", "r²SCAN": -0.51, "LAK": -0.47, "HSE06": -0.46}, {"member": "cell 3", "r²SCAN": -0.46, "LAK": -0.43, "HSE06": -0.41}, {"member": "cell 4", "r²SCAN": -0.41, "LAK": -0.38, "HSE06": -0.37}, {"member": "cell 5", "r²SCAN": -0.52, "LAK": -0.5, "HSE06": -0.48}, {"member": "cell 6", "r²SCAN": -0.33, "LAK": -0.34, "HSE06": -0.3}, {"member": "cell 7", "r²SCAN": -0.53, "LAK": -0.56, "HSE06": -0.48}, {"member": "cell 8", "r²SCAN": -0.39, "LAK": -0.38, "HSE06": -0.37}], "agreement": {"margin": 0.05, "all methods": {"on_each_member's_sign": {"agree": 8, "disagree": 0}, "on_each_pair's_order": {"agree": 16, "disagree": 0, "too_close_to_tell": 12}}, "LAK against r²SCAN": {"on_each_member's_sign": {"agree": 8, "disagree": 0}, "on_each_pair's_order": {"agree": 16, "disagree": 0, "too_close_to_tell": 12}, "mean_difference": 0.0163, "mean_absolute_difference_as_percent_of_the_mean_size": 6.0, "mean_absolute_difference_in_changes_between_members_as_percent_of_their_mean_size": 31.6}, "HSE06 against r²SCAN": {"on_each_member's_sign": {"agree": 8, "disagree": 0}, "on_each_pair's_order": {"agree": 18, "disagree": 0, "too_close_to_tell": 10}, "mean_difference": 0.0425, "mean_absolute_difference_as_percent_of_the_mean_size": 9.7, "mean_absolute_difference_in_changes_between_members_as_percent_of_their_mean_size": 16.4}}}, {"quantity": "the Ga 2p shift of an atom drawn at random, with the hole, in eV", "methods_and_checks": ["Plane-wave PAW DFT in VASP 6.6.1, with the potentials In_d, Ga_d_GW, Zn, O and H, at 450 eV, in a periodic amorphous cell of about 72 metal atoms, made self-consistent at the one k-point (¼, ¼, ¼). Each run begins with a rough one in PBEsol, which in a charged cell gives a BRMIX warning, as it starts from neutral atoms. Every run is a single point at a structure that r²SCAN relaxed in our DFT code, in a cell that a learned potential had quenched. r²SCAN and LAK are meta-GGAs, and HSE06 is a screened hybrid. A shift is a core electron's binding energy, as XPS sees it, less its element's mean in the perfect cell. An initial-state shift has no hole, and is that of the depth of r²SCAN's 1s level, for the metals too. A shift with the hole comes from the cost in total energy of taking an electron from one atom's O 1s, In 3d, Ga 2p or Zn 2p shell and out of the cell, while the valence electrons relax, without spin, and the atoms and the other core electrons are held. That cost less the 1s level's depth is set against its mean over eight O, or two atoms of that metal, drawn at random from the perfect cell, and the difference is added to the initial-state shift. So a cell's drawn atoms of one element have the same mean shift in every method, and the methods' agreement on the metals is partly by construction. The crystals were relaxed in r²SCAN in VASP, and then run likewise. In, Ga and Zn count as bonded to O within 2.65, 2.35 and 2.5 Å, and to H within 2.45, 2.2 and 2.25, and H to O within 1.3. An initial-state shift can have the wrong sign beside a defect: in our first 450 or so defects, r²SCAN's hole added 0.4 to 1.0 eV at a hydroxyl, and took 0.3 to 1.0 eV from a metal with trapped electrons, 0.2 ± 0.1 from a hydride's metal and 0.1 ± 0.2 from an O beside a vacancy. Beside a charged defect that was alone, with no free carriers, the shifts would be roughly 0.2 eV higher for each positive charge and lower for each negative one, which can be 100% of them, and that isn't added. The few drawn atoms leave the zero of the shifts with a hole unsure by about 0.04 eV, or 8% of a shift of 0.5 eV. In five defects' cells, a cutoff of 600 eV or four k-points moved r²SCAN's shifts by at most 0.01 eV, or 2% of their mean size. Between gases, such shifts were within about 5% of those of PySCF with all electrons, though each metal had only two or three gases. No larger cell was tried, and no second code has repeated a film. Against hydroxyls' measured O 1s shifts in eight crystalline hydroxides and oxyhydroxides, r²SCAN's were 14% (0.16 eV) off on average, mostly too small, which passes our bar of 25%. LAK's and HSE06's were 12% off. In amorphous InGaZnO₄, ZnGa₂O₄ and ZnAl₂O₄, seven separations of O 1s from a metal's line, less the same in that metal's own oxide, were 92% (0.23 eV) off in r²SCAN, which misses that bar, though the sources themselves scatter by 0.1 to 0.3 eV. The shifts of metal–metal bonds in GaSe and InSe had the right sign and were 33% too small, but are too few for a test. No shift at a vacancy or a hydride was checked."], "members": [{"member": "cell 1, Ga 51 (5 O)", "r²SCAN": -0.19, "LAK": -0.19, "HSE06": -0.19}, {"member": "cell 1, Ga 54 (4 O)", "r²SCAN": -0.1, "LAK": -0.1, "HSE06": -0.09}, {"member": "cell 2, Ga 48 (5 O)", "r²SCAN": -0.25, "LAK": -0.26, "HSE06": -0.26}, {"member": "cell 2, Ga 54 (5 O)", "r²SCAN": 0.11, "LAK": 0.12, "HSE06": 0.12}, {"member": "cell 3, Ga 50 (5 O)", "r²SCAN": 0.06, "LAK": 0.08, "HSE06": 0.06}, {"member": "cell 3, Ga 53 (4 O)", "r²SCAN": -0.07, "LAK": -0.09, "HSE06": -0.07}, {"member": "cell 4, Ga 44 (4 O)", "r²SCAN": 0.49, "LAK": 0.53, "HSE06": 0.51}, {"member": "cell 4, Ga 55 (4 O)", "r²SCAN": -0.17, "LAK": -0.2, "HSE06": -0.18}, {"member": "cell 5, Ga 51 (4 O)", "r²SCAN": -0.05, "LAK": -0.08, "HSE06": -0.04}, {"member": "cell 5, Ga 55 (5 O)", "r²SCAN": 0.05, "LAK": 0.09, "HSE06": 0.05}, {"member": "cell 6, Ga 43 (4 O)", "r²SCAN": 0.35, "LAK": 0.36, "HSE06": 0.37}, {"member": "cell 6, Ga 54 (4 O)", "r²SCAN": -0.23, "LAK": -0.24, "HSE06": -0.25}, {"member": "cell 7, Ga 42 (5 O)", "r²SCAN": -0.28, "LAK": -0.27, "HSE06": -0.3}, {"member": "cell 7, Ga 47 (4 O)", "r²SCAN": 0.2, "LAK": 0.19, "HSE06": 0.22}, {"member": "cell 8, Ga 46 (4 O)", "r²SCAN": -0.01, "LAK": 0.02, "HSE06": 0.0}, {"member": "cell 8, Ga 52 (4 O)", "r²SCAN": -0.36, "LAK": -0.38, "HSE06": -0.36}], "agreement": {"margin": 0.05, "all methods": {"on_each_member's_sign": {"agree": 13, "disagree": 0, "too_close_to_tell": 3}, "on_each_pair's_order": {"agree": 106, "disagree": 0, "too_close_to_tell": 14}}, "LAK against r²SCAN": {"on_each_member's_sign": {"agree": 13, "disagree": 0, "too_close_to_tell": 3}, "on_each_pair's_order": {"agree": 107, "disagree": 0, "too_close_to_tell": 13}, "mean_difference": 0.00188, "mean_absolute_difference_as_percent_of_the_mean_size": 9.8, "mean_absolute_difference_in_changes_between_members_as_percent_of_their_mean_size": 9.9}, "HSE06 against r²SCAN": {"on_each_member's_sign": {"agree": 13, "disagree": 0, "too_close_to_tell": 3}, "on_each_pair's_order": {"agree": 108, "disagree": 0, "too_close_to_tell": 12}, "mean_difference": 0.0025, "mean_absolute_difference_as_percent_of_the_mean_size": 5.4, "mean_absolute_difference_in_changes_between_members_as_percent_of_their_mean_size": 5.5}}}, {"quantity": "the In 3d shift of an atom drawn at random, with the hole, in eV", "methods_and_checks": ["Plane-wave PAW DFT in VASP 6.6.1, with the potentials In_d, Ga_d_GW, Zn, O and H, at 450 eV, in a periodic amorphous cell of about 72 metal atoms, made self-consistent at the one k-point (¼, ¼, ¼). Each run begins with a rough one in PBEsol, which in a charged cell gives a BRMIX warning, as it starts from neutral atoms. Every run is a single point at a structure that r²SCAN relaxed in our DFT code, in a cell that a learned potential had quenched. r²SCAN and LAK are meta-GGAs, and HSE06 is a screened hybrid. A shift is a core electron's binding energy, as XPS sees it, less its element's mean in the perfect cell. An initial-state shift has no hole, and is that of the depth of r²SCAN's 1s level, for the metals too. A shift with the hole comes from the cost in total energy of taking an electron from one atom's O 1s, In 3d, Ga 2p or Zn 2p shell and out of the cell, while the valence electrons relax, without spin, and the atoms and the other core electrons are held. That cost less the 1s level's depth is set against its mean over eight O, or two atoms of that metal, drawn at random from the perfect cell, and the difference is added to the initial-state shift. So a cell's drawn atoms of one element have the same mean shift in every method, and the methods' agreement on the metals is partly by construction. The crystals were relaxed in r²SCAN in VASP, and then run likewise. In, Ga and Zn count as bonded to O within 2.65, 2.35 and 2.5 Å, and to H within 2.45, 2.2 and 2.25, and H to O within 1.3. An initial-state shift can have the wrong sign beside a defect: in our first 450 or so defects, r²SCAN's hole added 0.4 to 1.0 eV at a hydroxyl, and took 0.3 to 1.0 eV from a metal with trapped electrons, 0.2 ± 0.1 from a hydride's metal and 0.1 ± 0.2 from an O beside a vacancy. Beside a charged defect that was alone, with no free carriers, the shifts would be roughly 0.2 eV higher for each positive charge and lower for each negative one, which can be 100% of them, and that isn't added. The few drawn atoms leave the zero of the shifts with a hole unsure by about 0.04 eV, or 8% of a shift of 0.5 eV. In five defects' cells, a cutoff of 600 eV or four k-points moved r²SCAN's shifts by at most 0.01 eV, or 2% of their mean size. Between gases, such shifts were within about 5% of those of PySCF with all electrons, though each metal had only two or three gases. No larger cell was tried, and no second code has repeated a film. Against hydroxyls' measured O 1s shifts in eight crystalline hydroxides and oxyhydroxides, r²SCAN's were 14% (0.16 eV) off on average, mostly too small, which passes our bar of 25%. LAK's and HSE06's were 12% off. In amorphous InGaZnO₄, ZnGa₂O₄ and ZnAl₂O₄, seven separations of O 1s from a metal's line, less the same in that metal's own oxide, were 92% (0.23 eV) off in r²SCAN, which misses that bar, though the sources themselves scatter by 0.1 to 0.3 eV. The shifts of metal–metal bonds in GaSe and InSe had the right sign and were 33% too small, but are too few for a test. No shift at a vacancy or a hydride was checked."], "members": [{"member": "cell 1, In 0 (6 O)", "r²SCAN": -0.37, "LAK": -0.38, "HSE06": -0.37}, {"member": "cell 1, In 34 (6 O)", "r²SCAN": 0.14, "LAK": 0.15, "HSE06": 0.14}, {"member": "cell 2, In 32 (5 O)", "r²SCAN": -0.15, "LAK": -0.15, "HSE06": -0.15}, {"member": "cell 2, In 5 (5 O)", "r²SCAN": -0.05, "LAK": -0.05, "HSE06": -0.04}, {"member": "cell 3, In 30 (6 O)", "r²SCAN": -0.28, "LAK": -0.29, "HSE06": -0.3}, {"member": "cell 3, In 39 (5 O)", "r²SCAN": 0.43, "LAK": 0.45, "HSE06": 0.46}, {"member": "cell 4, In 38 (5 O)", "r²SCAN": 0.37, "LAK": 0.36, "HSE06": 0.39}, {"member": "cell 4, In 8 (6 O)", "r²SCAN": -0.07, "LAK": -0.05, "HSE06": -0.09}, {"member": "cell 5, In 7 (5 O)", "r²SCAN": -0.06, "LAK": -0.06, "HSE06": -0.06}, {"member": "cell 5, In 9 (6 O)", "r²SCAN": -0.18, "LAK": -0.18, "HSE06": -0.19}, {"member": "cell 6, In 23 (5 O)", "r²SCAN": -0.06, "LAK": -0.07, "HSE06": -0.06}, {"member": "cell 6, In 4 (6 O)", "r²SCAN": -0.02, "LAK": -0.01, "HSE06": -0.02}, {"member": "cell 7, In 28 (5 O)", "r²SCAN": 0.38, "LAK": 0.38, "HSE06": 0.4}, {"member": "cell 7, In 34 (6 O)", "r²SCAN": -0.1, "LAK": -0.1, "HSE06": -0.11}, {"member": "cell 8, In 2 (5 O)", "r²SCAN": 0.43, "LAK": 0.45, "HSE06": 0.43}, {"member": "cell 8, In 26 (5 O)", "r²SCAN": -0.04, "LAK": -0.06, "HSE06": -0.05}], "agreement": {"margin": 0.05, "all methods": {"on_each_member's_sign": {"agree": 12, "disagree": 0, "too_close_to_tell": 4}, "on_each_pair's_order": {"agree": 93, "disagree": 0, "too_close_to_tell": 27}}, "LAK against r²SCAN": {"on_each_member's_sign": {"agree": 12, "disagree": 0, "too_close_to_tell": 4}, "on_each_pair's_order": {"agree": 94, "disagree": 0, "too_close_to_tell": 26}, "mean_difference": 0.00125, "mean_absolute_difference_as_percent_of_the_mean_size": 4.5, "mean_absolute_difference_in_changes_between_members_as_percent_of_their_mean_size": 4.8}, "HSE06 against r²SCAN": {"on_each_member's_sign": {"agree": 13, "disagree": 0, "too_close_to_tell": 3}, "on_each_pair's_order": {"agree": 94, "disagree": 0, "too_close_to_tell": 26}, "mean_difference": 0.000625, "mean_absolute_difference_as_percent_of_the_mean_size": 4.8, "mean_absolute_difference_in_changes_between_members_as_percent_of_their_mean_size": 5.4}}}, {"quantity": "the O 1s shift of an atom drawn at random, with the hole, in eV", "methods_and_checks": ["Plane-wave PAW DFT in VASP 6.6.1, with the potentials In_d, Ga_d_GW, Zn, O and H, at 450 eV, in a periodic amorphous cell of about 72 metal atoms, made self-consistent at the one k-point (¼, ¼, ¼). Each run begins with a rough one in PBEsol, which in a charged cell gives a BRMIX warning, as it starts from neutral atoms. Every run is a single point at a structure that r²SCAN relaxed in our DFT code, in a cell that a learned potential had quenched. r²SCAN and LAK are meta-GGAs, and HSE06 is a screened hybrid. A shift is a core electron's binding energy, as XPS sees it, less its element's mean in the perfect cell. An initial-state shift has no hole, and is that of the depth of r²SCAN's 1s level, for the metals too. A shift with the hole comes from the cost in total energy of taking an electron from one atom's O 1s, In 3d, Ga 2p or Zn 2p shell and out of the cell, while the valence electrons relax, without spin, and the atoms and the other core electrons are held. That cost less the 1s level's depth is set against its mean over eight O, or two atoms of that metal, drawn at random from the perfect cell, and the difference is added to the initial-state shift. So a cell's drawn atoms of one element have the same mean shift in every method, and the methods' agreement on the metals is partly by construction. The crystals were relaxed in r²SCAN in VASP, and then run likewise. In, Ga and Zn count as bonded to O within 2.65, 2.35 and 2.5 Å, and to H within 2.45, 2.2 and 2.25, and H to O within 1.3. An initial-state shift can have the wrong sign beside a defect: in our first 450 or so defects, r²SCAN's hole added 0.4 to 1.0 eV at a hydroxyl, and took 0.3 to 1.0 eV from a metal with trapped electrons, 0.2 ± 0.1 from a hydride's metal and 0.1 ± 0.2 from an O beside a vacancy. Beside a charged defect that was alone, with no free carriers, the shifts would be roughly 0.2 eV higher for each positive charge and lower for each negative one, which can be 100% of them, and that isn't added. The few drawn atoms leave the zero of the shifts with a hole unsure by about 0.04 eV, or 8% of a shift of 0.5 eV. In five defects' cells, a cutoff of 600 eV or four k-points moved r²SCAN's shifts by at most 0.01 eV, or 2% of their mean size. Between gases, such shifts were within about 5% of those of PySCF with all electrons, though each metal had only two or three gases. No larger cell was tried, and no second code has repeated a film. Against hydroxyls' measured O 1s shifts in eight crystalline hydroxides and oxyhydroxides, r²SCAN's were 14% (0.16 eV) off on average, mostly too small, which passes our bar of 25%. LAK's and HSE06's were 12% off. In amorphous InGaZnO₄, ZnGa₂O₄ and ZnAl₂O₄, seven separations of O 1s from a metal's line, less the same in that metal's own oxide, were 92% (0.23 eV) off in r²SCAN, which misses that bar, though the sources themselves scatter by 0.1 to 0.3 eV. The shifts of metal–metal bonds in GaSe and InSe had the right sign and were 33% too small, but are too few for a test. No shift at a vacancy or a hydride was checked."], "members": [{"member": "cell 1, O 128 (In2Zn2)", "r²SCAN": -0.31, "LAK": -0.33, "HSE06": -0.35}, {"member": "cell 1, O 136 (In2Ga)", "r²SCAN": -0.04, "LAK": -0.02, "HSE06": -0.05}, {"member": "cell 1, O 149 (In2GaZn)", "r²SCAN": -0.13, "LAK": -0.15, "HSE06": -0.14}, {"member": "cell 1, O 156 (In2Ga)", "r²SCAN": -0.34, "LAK": -0.32, "HSE06": -0.35}, {"member": "cell 1, O 161 (In2Ga)", "r²SCAN": -0.27, "LAK": -0.26, "HSE06": -0.28}, {"member": "cell 1, O 164 (In4)", "r²SCAN": 0.03, "LAK": 0.03, "HSE06": 0.07}, {"member": "cell 1, O 80 (In4)", "r²SCAN": 0.0, "LAK": -0.01, "HSE06": 0.03}, {"member": "cell 1, O 99 (In3)", "r²SCAN": -0.06, "LAK": -0.06, "HSE06": -0.03}, {"member": "cell 2, O 113 (In3)", "r²SCAN": -0.56, "LAK": -0.56, "HSE06": -0.56}, {"member": "cell 2, O 116 (In3Ga)", "r²SCAN": 0.05, "LAK": 0.05, "HSE06": 0.06}, {"member": "cell 2, O 122 (In2GaZn)", "r²SCAN": 0.42, "LAK": 0.4, "HSE06": 0.4}, {"member": "cell 2, O 151 (In3Ga)", "r²SCAN": 0.94, "LAK": 0.95, "HSE06": 0.98}, {"member": "cell 2, O 79 (In3)", "r²SCAN": -0.43, "LAK": -0.42, "HSE06": -0.44}, {"member": "cell 2, O 91 (In3Zn)", "r²SCAN": -0.45, "LAK": -0.47, "HSE06": -0.48}, {"member": "cell 2, O 92 (In2Ga)", "r²SCAN": 0.33, "LAK": 0.35, "HSE06": 0.33}, {"member": "cell 2, O 93 (In2Ga)", "r²SCAN": 0.39, "LAK": 0.39, "HSE06": 0.4}, {"member": "cell 3, O 100 (In4)", "r²SCAN": -0.22, "LAK": -0.23, "HSE06": -0.22}, {"member": "cell 3, O 102 (In3Ga)", "r²SCAN": -0.07, "LAK": -0.07, "HSE06": -0.07}, {"member": "cell 3, O 111 (In3Ga)", "r²SCAN": 0.09, "LAK": 0.09, "HSE06": 0.08}, {"member": "cell 3, O 131 (InGaZn2)", "r²SCAN": 0.66, "LAK": 0.65, "HSE06": 0.66}, {"member": "cell 3, O 136 (In3Ga)", "r²SCAN": 0.37, "LAK": 0.37, "HSE06": 0.38}, {"member": "cell 3, O 147 (In3)", "r²SCAN": -0.36, "LAK": -0.34, "HSE06": -0.36}, {"member": "cell 3, O 155 (In3Ga)", "r²SCAN": -0.05, "LAK": -0.07, "HSE06": -0.06}, {"member": "cell 3, O 165 (In4)", "r²SCAN": -0.03, "LAK": -0.02, "HSE06": -0.02}, {"member": "cell 4, O 100 (In2Ga)", "r²SCAN": -0.45, "LAK": -0.44, "HSE06": -0.48}, {"member": "cell 4, O 126 (In2GaZn)", "r²SCAN": 0.54, "LAK": 0.53, "HSE06": 0.56}, {"member": "cell 4, O 158 (In3Ga)", "r²SCAN": 0.71, "LAK": 0.72, "HSE06": 0.74}, {"member": "cell 4, O 167 (In2Ga)", "r²SCAN": -0.12, "LAK": -0.11, "HSE06": -0.11}, {"member": "cell 4, O 73 (In2Ga)", "r²SCAN": 0.22, "LAK": 0.21, "HSE06": 0.23}, {"member": "cell 4, O 77 (Ga2Zn)", "r²SCAN": 0.32, "LAK": 0.32, "HSE06": 0.29}, {"member": "cell 4, O 82 (In3)", "r²SCAN": -0.74, "LAK": -0.73, "HSE06": -0.76}, {"member": "cell 4, O 87 (In3Zn)", "r²SCAN": -0.2, "LAK": -0.22, "HSE06": -0.21}, {"member": "cell 5, O 112 (In2Ga)", "r²SCAN": 0.07, "LAK": 0.08, "HSE06": 0.09}, {"member": "cell 5, O 122 (In2Zn2)", "r²SCAN": -0.45, "LAK": -0.48, "HSE06": -0.48}, {"member": "cell 5, O 136 (In2GaZn)", "r²SCAN": 0.11, "LAK": 0.1, "HSE06": 0.11}, {"member": "cell 5, O 155 (In3)", "r²SCAN": -0.62, "LAK": -0.62, "HSE06": -0.62}, {"member": "cell 5, O 161 (In2Ga)", "r²SCAN": 0.32, "LAK": 0.33, "HSE06": 0.33}, {"member": "cell 5, O 164 (In2Ga)", "r²SCAN": -0.29, "LAK": -0.29, "HSE06": -0.3}, {"member": "cell 5, O 73 (In3Zn)", "r²SCAN": 0.24, "LAK": 0.22, "HSE06": 0.25}, {"member": "cell 5, O 79 (InGa2)", "r²SCAN": -0.03, "LAK": -0.01, "HSE06": -0.04}, {"member": "cell 6, O 126 (In3Zn)", "r²SCAN": 0.32, "LAK": 0.32, "HSE06": 0.33}, {"member": "cell 6, O 129 (In3)", "r²SCAN": 0.25, "LAK": 0.26, "HSE06": 0.28}, {"member": "cell 6, O 137 (In4)", "r²SCAN": 0.27, "LAK": 0.3, "HSE06": 0.28}, {"member": "cell 6, O 142 (InGa2)", "r²SCAN": -0.33, "LAK": -0.31, "HSE06": -0.35}, {"member": "cell 6, O 146 (In2GaZn)", "r²SCAN": 0.46, "LAK": 0.45, "HSE06": 0.47}, {"member": "cell 6, O 161 (In2Zn2)", "r²SCAN": -0.35, "LAK": -0.39, "HSE06": -0.39}, {"member": "cell 6, O 70 (In3Ga)", "r²SCAN": -0.02, "LAK": -0.01, "HSE06": -0.01}, {"member": "cell 6, O 96 (In2Ga)", "r²SCAN": -0.04, "LAK": -0.04, "HSE06": -0.05}, {"member": "cell 7, O 105 (Ga3)", "r²SCAN": 0.26, "LAK": 0.26, "HSE06": 0.27}, {"member": "cell 7, O 121 (InGaZn)", "r²SCAN": 0.18, "LAK": 0.2, "HSE06": 0.17}, {"member": "cell 7, O 154 (In3)", "r²SCAN": -0.23, "LAK": -0.23, "HSE06": -0.21}, {"member": "cell 7, O 74 (In3Zn)", "r²SCAN": -0.29, "LAK": -0.28, "HSE06": -0.3}, {"member": "cell 7, O 83 (In2GaZn)", "r²SCAN": -0.61, "LAK": -0.62, "HSE06": -0.63}, {"member": "cell 7, O 85 (In3GaZn)", "r²SCAN": -0.06, "LAK": -0.09, "HSE06": -0.06}, {"member": "cell 7, O 91 (In2Ga)", "r²SCAN": 0.6, "LAK": 0.63, "HSE06": 0.63}, {"member": "cell 7, O 93 (In2Ga)", "r²SCAN": -0.71, "LAK": -0.72, "HSE06": -0.72}, {"member": "cell 8, O 101 (In2Ga)", "r²SCAN": 0.25, "LAK": 0.3, "HSE06": 0.26}, {"member": "cell 8, O 116 (In3)", "r²SCAN": -0.6, "LAK": -0.61, "HSE06": -0.61}, {"member": "cell 8, O 137 (In3Ga)", "r²SCAN": 0.66, "LAK": 0.68, "HSE06": 0.69}, {"member": "cell 8, O 147 (In2GaZn)", "r²SCAN": 0.61, "LAK": 0.61, "HSE06": 0.64}, {"member": "cell 8, O 158 (In4)", "r²SCAN": -0.02, "LAK": 0.0, "HSE06": 0.01}, {"member": "cell 8, O 79 (In2Zn2)", "r²SCAN": -0.31, "LAK": -0.33, "HSE06": -0.33}, {"member": "cell 8, O 95 (InZn3)", "r²SCAN": -0.41, "LAK": -0.44, "HSE06": -0.45}, {"member": "cell 8, O 99 (In2Zn2)", "r²SCAN": -0.32, "LAK": -0.35, "HSE06": -0.35}], "agreement": {"margin": 0.05, "all methods": {"on_each_member's_sign": {"agree": 53, "disagree": 0, "too_close_to_tell": 11}, "on_each_pair's_order": {"agree": 1817, "disagree": 0, "too_close_to_tell": 199}}, "LAK against r²SCAN": {"on_each_member's_sign": {"agree": 54, "disagree": 0, "too_close_to_tell": 10}, "on_each_pair's_order": {"agree": 1826, "disagree": 0, "too_close_to_tell": 190}, "mean_difference": 0.0, "mean_absolute_difference_as_percent_of_the_mean_size": 4.2, "mean_absolute_difference_in_changes_between_members_as_percent_of_their_mean_size": 4.3}, "HSE06 against r²SCAN": {"on_each_member's_sign": {"agree": 53, "disagree": 0, "too_close_to_tell": 11}, "on_each_pair's_order": {"agree": 1836, "disagree": 0, "too_close_to_tell": 180}, "mean_difference": 0.0, "mean_absolute_difference_as_percent_of_the_mean_size": 5.2, "mean_absolute_difference_in_changes_between_members_as_percent_of_their_mean_size": 5.2}}}, {"quantity": "the Zn 2p shift of an atom drawn at random, with the hole, in eV", "methods_and_checks": ["Plane-wave PAW DFT in VASP 6.6.1, with the potentials In_d, Ga_d_GW, Zn, O and H, at 450 eV, in a periodic amorphous cell of about 72 metal atoms, made self-consistent at the one k-point (¼, ¼, ¼). Each run begins with a rough one in PBEsol, which in a charged cell gives a BRMIX warning, as it starts from neutral atoms. Every run is a single point at a structure that r²SCAN relaxed in our DFT code, in a cell that a learned potential had quenched. r²SCAN and LAK are meta-GGAs, and HSE06 is a screened hybrid. A shift is a core electron's binding energy, as XPS sees it, less its element's mean in the perfect cell. An initial-state shift has no hole, and is that of the depth of r²SCAN's 1s level, for the metals too. A shift with the hole comes from the cost in total energy of taking an electron from one atom's O 1s, In 3d, Ga 2p or Zn 2p shell and out of the cell, while the valence electrons relax, without spin, and the atoms and the other core electrons are held. That cost less the 1s level's depth is set against its mean over eight O, or two atoms of that metal, drawn at random from the perfect cell, and the difference is added to the initial-state shift. So a cell's drawn atoms of one element have the same mean shift in every method, and the methods' agreement on the metals is partly by construction. The crystals were relaxed in r²SCAN in VASP, and then run likewise. In, Ga and Zn count as bonded to O within 2.65, 2.35 and 2.5 Å, and to H within 2.45, 2.2 and 2.25, and H to O within 1.3. An initial-state shift can have the wrong sign beside a defect: in our first 450 or so defects, r²SCAN's hole added 0.4 to 1.0 eV at a hydroxyl, and took 0.3 to 1.0 eV from a metal with trapped electrons, 0.2 ± 0.1 from a hydride's metal and 0.1 ± 0.2 from an O beside a vacancy. Beside a charged defect that was alone, with no free carriers, the shifts would be roughly 0.2 eV higher for each positive charge and lower for each negative one, which can be 100% of them, and that isn't added. The few drawn atoms leave the zero of the shifts with a hole unsure by about 0.04 eV, or 8% of a shift of 0.5 eV. In five defects' cells, a cutoff of 600 eV or four k-points moved r²SCAN's shifts by at most 0.01 eV, or 2% of their mean size. Between gases, such shifts were within about 5% of those of PySCF with all electrons, though each metal had only two or three gases. No larger cell was tried, and no second code has repeated a film. Against hydroxyls' measured O 1s shifts in eight crystalline hydroxides and oxyhydroxides, r²SCAN's were 14% (0.16 eV) off on average, mostly too small, which passes our bar of 25%. LAK's and HSE06's were 12% off. In amorphous InGaZnO₄, ZnGa₂O₄ and ZnAl₂O₄, seven separations of O 1s from a metal's line, less the same in that metal's own oxide, were 92% (0.23 eV) off in r²SCAN, which misses that bar, though the sources themselves scatter by 0.1 to 0.3 eV. The shifts of metal–metal bonds in GaSe and InSe had the right sign and were 33% too small, but are too few for a test. No shift at a vacancy or a hydride was checked."], "members": [{"member": "cell 1, Zn 56 (4 O)", "r²SCAN": -0.15, "LAK": -0.15, "HSE06": -0.15}, {"member": "cell 1, Zn 64 (4 O)", "r²SCAN": -0.16, "LAK": -0.15, "HSE06": -0.16}, {"member": "cell 2, Zn 66 (5 O)", "r²SCAN": -0.18, "LAK": -0.15, "HSE06": -0.19}, {"member": "cell 2, Zn 68 (4 O)", "r²SCAN": -0.12, "LAK": -0.15, "HSE06": -0.11}, {"member": "cell 3, Zn 61 (4 O)", "r²SCAN": -0.04, "LAK": -0.02, "HSE06": -0.04}, {"member": "cell 3, Zn 64 (4 O)", "r²SCAN": 0.08, "LAK": 0.06, "HSE06": 0.08}, {"member": "cell 4, Zn 57 (4 O)", "r²SCAN": 0.1, "LAK": 0.09, "HSE06": 0.11}, {"member": "cell 4, Zn 60 (5 O)", "r²SCAN": -0.31, "LAK": -0.31, "HSE06": -0.33}, {"member": "cell 5, Zn 62 (4 O)", "r²SCAN": 0.12, "LAK": 0.1, "HSE06": 0.12}, {"member": "cell 5, Zn 68 (4 O)", "r²SCAN": 0.12, "LAK": 0.13, "HSE06": 0.12}, {"member": "cell 6, Zn 63 (5 O)", "r²SCAN": 0.16, "LAK": 0.18, "HSE06": 0.13}, {"member": "cell 6, Zn 66 (3 O)", "r²SCAN": 0.85, "LAK": 0.83, "HSE06": 0.88}, {"member": "cell 7, Zn 57 (5 O)", "r²SCAN": 0.0, "LAK": 0.01, "HSE06": -0.02}, {"member": "cell 7, Zn 64 (5 O)", "r²SCAN": 0.31, "LAK": 0.3, "HSE06": 0.33}, {"member": "cell 8, Zn 56 (3 O)", "r²SCAN": 0.78, "LAK": 0.8, "HSE06": 0.79}, {"member": "cell 8, Zn 57 (4 O)", "r²SCAN": 0.21, "LAK": 0.19, "HSE06": 0.2}], "agreement": {"margin": 0.05, "all methods": {"on_each_member's_sign": {"agree": 14, "disagree": 0, "too_close_to_tell": 2}, "on_each_pair's_order": {"agree": 100, "disagree": 0, "too_close_to_tell": 20}}, "LAK against r²SCAN": {"on_each_member's_sign": {"agree": 14, "disagree": 0, "too_close_to_tell": 2}, "on_each_pair's_order": {"agree": 102, "disagree": 0, "too_close_to_tell": 18}, "mean_difference": -0.000625, "mean_absolute_difference_as_percent_of_the_mean_size": 6.8, "mean_absolute_difference_in_changes_between_members_as_percent_of_their_mean_size": 6.3}, "HSE06 against r²SCAN": {"on_each_member's_sign": {"agree": 14, "disagree": 0, "too_close_to_tell": 2}, "on_each_pair's_order": {"agree": 103, "disagree": 0, "too_close_to_tell": 17}, "mean_difference": -0.000625, "mean_absolute_difference_as_percent_of_the_mean_size": 4.6, "mean_absolute_difference_in_changes_between_members_as_percent_of_their_mean_size": 5.0}}}]}